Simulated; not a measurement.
{"formula": "Bi4Te3S3", "space_group": "R3m", "property": "Raman spectrum", "method": {"name": "harmonic modes at Γ, from force constants by displacements in r²SCAN+rVV10, and Born charges and Raman tensors by perturbation theory in r²SCAN, with Placzek's formula for a powder's areas at 532 nm and 300 K, off resonance", "program": "The DFT code, with our own scripts for the modes, their symmetries and their areas", "known_error": "In our tests on 40 insulators, half of 110 measured Raman lines were met within 1.4%, and nine in ten within 7%."}, "notes": ["Strongest means of largest area. Widths aren't calculated, and a narrow line may stand taller.", "Only a few kinds of bond are examined in naming a mode's motion, so it may also stretch others.", "Polar modes are given at their transverse frequencies, with only the Raman area that is scattered within about 15 cm⁻¹ of those. Their longitudinal and oblique waves scatter at other frequencies, and are left out of the lines, the total and the shares.", "The vibrations are calculated without spin–orbit coupling, which can shift them with such heavy atoms.", "Stability away from Γ wasn't calculated.", "The remaining notes are on the crystal's structure and ground state.", "Without spin–orbit coupling, the gap in r²SCAN+rVV10 of a compound of Pb, Bi or Po can be far wider than the real one, as it is in PbTe and Bi₂Te₃.", "With spin–orbit coupling a gap in r²SCAN+rVV10 is usually too narrow, so it needn't be nearer the real one than the gap without."], "caution": "Some of these results are doubtful; see the notes after them.", "structure": {"cell": {"a": 4.197, "c": 59.633}, "sites": [["Bi", "3a", 0, 0, 0], ["Bi", "3a", 0, 0, 0.1013], ["Bi", "3a", 0, 0, 0.4937], ["Bi", "3a", 0, 0, 0.6072], ["Te", "3a", 0, 0, 0.1907], ["Te", "3a", 0, 0, 0.4046], ["Te", "3a", 0, 0, 0.9103], ["S", "3a", 0, 0, 0.3038], ["S", "3a", 0, 0, 0.689], ["S", "3a", 0, 0, 0.7979]], "relaxed_in": "r²SCAN+rVV10", "starting_structure": "a calculated one from the Materials Project"}, "values": {"lines_allowed_by_symmetry": 18, "strongest_line_cm-1": null, "strongest_line_percent_of_area": null, "strongest_line_efficiency_1e-9_per_cm_per_sr": null, "total_efficiency_1e-9_per_cm_per_sr": null, "lines": [{"frequency_cm-1": 15, "symmetry": "E", "area_percent_of_strongest": null, "kinetic_energy_and_motion": "Bi 72%, Te 23%"}, {"frequency_cm-1": 26, "symmetry": "A1", "area_percent_of_strongest": null, "kinetic_energy_and_motion": "Bi 66%, Te 27%"}, {"frequency_cm-1": 35, "symmetry": "E", "area_percent_of_strongest": null, "kinetic_energy_and_motion": "Bi 79%, Te 20%"}, {"frequency_cm-1": 36, "symmetry": "E", "area_percent_of_strongest": null, "kinetic_energy_and_motion": "Bi 76%, Te 23%"}, {"frequency_cm-1": 59, "symmetry": "A1", "area_percent_of_strongest": null, "kinetic_energy_and_motion": "Bi 56%, Te 43%"}, {"frequency_cm-1": 69, "symmetry": "A1", "area_percent_of_strongest": null, "kinetic_energy_and_motion": "Bi 70%, Te 23%"}, {"frequency_cm-1": 84, "symmetry": "E", "area_percent_of_strongest": null, "kinetic_energy_and_motion": "Bi 37%, Te 35%, S 28%; stretches Bi–S"}, {"frequency_cm-1": 96, "symmetry": "E", "area_percent_of_strongest": null, "kinetic_energy_and_motion": "Te 49%, Bi 32%, S 19%"}, {"frequency_cm-1": 113, "symmetry": "E", "area_percent_of_strongest": null, "kinetic_energy_and_motion": "Te 72%, Bi 28%"}, {"frequency_cm-1": 133, "symmetry": "E", "area_percent_of_strongest": null, "kinetic_energy_and_motion": "S 55%, Te 35%; stretches Bi–S"}, {"frequency_cm-1": 154, "symmetry": "A1", "area_percent_of_strongest": null, "kinetic_energy_and_motion": "Te 64%, Bi 35%"}, {"frequency_cm-1": 160, "symmetry": "A1", "area_percent_of_strongest": null, "kinetic_energy_and_motion": "Te 59%, Bi 40%"}, {"frequency_cm-1": 165, "symmetry": "A1", "area_percent_of_strongest": null, "kinetic_energy_and_motion": "Te 54%, Bi 45%"}, {"frequency_cm-1": 167, "symmetry": "E", "area_percent_of_strongest": null, "kinetic_energy_and_motion": "S 86%; stretches Bi–S"}, {"frequency_cm-1": 206, "symmetry": "A1", "area_percent_of_strongest": null, "kinetic_energy_and_motion": "S 90%; stretches Bi–S"}, {"frequency_cm-1": 211, "symmetry": "E", "area_percent_of_strongest": null, "kinetic_energy_and_motion": "S 98%; stretches Bi–S"}, {"frequency_cm-1": 232, "symmetry": "A1", "area_percent_of_strongest": null, "kinetic_energy_and_motion": "S 90%; stretches Bi–S"}, {"frequency_cm-1": 238, "symmetry": "A1", "area_percent_of_strongest": null, "kinetic_energy_and_motion": "S 94%; stretches Bi–S"}], "optical_modes_by_where_symmetry_allows_them": {"Raman and infrared": "9A1 + 9E"}, "mean_electronic_permittivity": 16.83}, "ground_state": {"method": "r²SCAN+rVV10", "program": "dft", "energy_above_hull_meV_per_atom": 14, "magnetic_order": "none"}, "notes_on_the_results": {"notes": ["In r²SCAN+rVV10 the least direct gap is only 0.54 eV, under our limit of 0.7 eV, below which a response of third order depends strongly on the gap, and may not be converged. So the lines' areas are unsettled, and nothing that rests on them counts as a value.", "Its lines under 50 cm⁻¹ aren't counted among the strongest, in the shares or in the efficiencies. They lie close to the laser's own line, and their areas go nearly as the inverse square of an unsure frequency. As calculated, and in percent of the strongest line above 50 cm⁻¹, those areas are 12 at 15, 8 at 26, 3 at 35 and 73 at 36 cm⁻¹.", "By the unsettled areas, the line of largest area above 50 cm⁻¹, at 113 cm⁻¹ and of symmetry E, has an efficiency of 41112 × 10⁻⁹ per cm and steradian, and 17% of the area of all the transverse lines above 50 cm⁻¹. Together, they have 246598 × 10⁻⁹ per cm and steradian.", "The line at 133 cm⁻¹ is 72% as strong as the strongest, so the calculation's error could make them change places.", "With a least direct gap of only 0.54 eV in r²SCAN+rVV10, the Raman strengths are rough, and in our test a gap of 1.2 eV gave ZnO the wrong strongest line. They grow fast as a gap narrows, so any error in the gap shows in them, and a laser of 2.33 eV that is near the real gap, or above it, gives other strengths, by resonance.", "The lowest frequency is too near zero to tell whether the crystal would distort, since for such a vibration a real one under 20 cm⁻¹ can't be told from an imaginary one.", "Spin–orbit coupling, which this spectrum leaves out, closes the crystal's calculated gap, and if it closes the real one these values don't hold."]}, "run_times": {"this_property": ["r²SCAN+rVV10 finite-difference Γ-point phonons with their ground state (10 atoms, 169 k-points): 2.0 min on 16 vCPUs (AMD EPYC).", "r²SCAN DFPT permittivity and Born charges with their ground state (10 atoms, 169 k-points, 392-point k-mesh for the density and further k-points of its own for the field's response): 48 min on 4 vCPUs (AMD EPYC 7R43).", "r²SCAN DFPT Raman tensors and χ⁽²⁾ with their ground state (10 atoms, 49 k-points, 392-point k-mesh for the density and further k-points of its own for the field's response): 47 min on 16 vCPUs (AMD EPYC).", "Together these used 16 vCPU-hours."]}}